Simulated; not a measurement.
{"formula": "BaPt2S3", "space_group": "P4_12_12", "property": "band gap under pressure", "method": {"name": "r²SCAN, from cells of slightly less and more volume with the shape and atoms relaxed, at 0 K", "program": "dft", "known_error": "In our tests of r²SCAN on nine mostly stiff crystals without moments, the gap's dE/d ln V was on average 1.0 eV from the measured one and its dE/dP 7 meV per GPa, though a soft crystal's error per GPa can be many times that."}, "notes": ["The slopes leave out spin–orbit coupling, which can change them.", "The remaining notes are on the crystal's structure and ground state.", "The gap in r²SCAN is typically 20 to 30% too narrow, by our tests."], "values": {"gap_slope_with_pressure_meV_per_GPa": 29.4, "gap_slope_with_log_volume_eV": -2.11, "least_direct_gap_slope_with_log_volume_eV": -1.98, "hydrostatic_bulk_modulus_GPa": 71.7}, "structure": {"cell": {"a": 11.127, "c": 13.214}, "sites": [["Ba", "4a", 0.1057, 0.1057, 0], ["Ba", "8b", 0.1015, 0.6777, 0.9983], ["Pt", "4a", 0.3865, 0.3865, 0], ["Pt", "4a", 0.6108, 0.6108, 0], ["Pt", "8b", 0.0399, 0.3652, 0.1164], ["Pt", "8b", 0.1426, 0.2309, 0.3679], ["S", "4a", 0.9018, 0.9018, 0], ["S", "8b", 0.0946, 0.0984, 0.761], ["S", "8b", 0.105, 0.6756, 0.2314], ["S", "8b", 0.1118, 0.6801, 0.731], ["S", "8b", 0.1141, 0.6786, 0.4978]], "relaxed_in": "r²SCAN", "starting_structure": "a calculated one from the Materials Project"}, "ground_state": {"method": "r²SCAN", "program": "dft", "energy_above_hull_meV_per_atom": 0, "band_gap_eV": 1.57, "band_gap_with_spin_orbit_eV": 1.54, "magnetic_order": "none"}, "notes_on_the_results": {"notes": ["With 2% less and more volume (steps of 0.02 in ln V), and the shape and atoms relaxed, the pressure changes by +1.50 and −1.37 GPa, which is a bulk modulus of 71.7 GPa. Each 1% of volume changes a by 0.31% and c by 0.38%.", "The r²SCAN gap changes by +41 meV when squeezed and by −43 meV when stretched, so dE/d ln V is −2.11 eV and dE/dP is 29.4 meV per GPa.", "The least direct gap changes by +39 meV when squeezed and by −40 meV when stretched, so its dE/d ln V is −1.98 eV and its dE/dP is 27.6 meV per GPa."]}, "run_times": {"this_property": ["r²SCAN relaxation in a fixed cell, 5 runs (72 atoms, 36 k-points): from 2.3 min (3 steps) to 3.9 min (5 steps) on 16 vCPUs (Intel Xeon), summing to 16 min.", "r²SCAN single point with band energies, 3 runs (72 atoms, 8 k-points, bands at 41 k-points): 3.4 to 5.7 min each on 16 vCPUs (Intel Xeon), summing to 14 min.", "Together these used 7.9 vCPU-hours."]}}